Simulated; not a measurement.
{"formula": "InNb3O9", "space_group": "P2_1", "property": "surface energy and band edges", "of": {"face": "(0 1 0)", "terminations": ["O, with O at 1.37 Å beneath it as cut", "In, with 2 O at 0.10 Å and 3 O at 1.55 Å beneath it as cut"]}, "method": {"name": "r²SCAN on a slab", "program": "dft"}, "notes": ["The cut isn't flat, but goes round some atoms.", "The cut breaks 7.1 In–O (2.14 to 2.46 Å) and 7.1 Nb–O (2.12 to 2.18 Å) bonds per nm², for the two new faces together.", "The slab's two sides differ, so its energy and stress are their means, and any pair of numbers is in the order of the terminations.", "The slab is bare and stoichiometric. A learned potential (PET-OMat) chose its cut.", "The remaining notes are on the crystal's structure and ground state.", "In a wide-gap oxide of Ti, V, Nb, Ta, Mo or W, the gap in r²SCAN is typically 0 to 15% below the measured edge of absorption, by our tests."], "caution": "Some of these results are doubtful; see the notes after them.", "structure": {"cell": {"a": 5.095, "b": 7.496, "c": 8.265, "beta": 91.67}, "sites": [["In", "2a", 0.0255, 0, 0.4447], ["Nb", "2a", 0.0096, 0.1989, 0], ["Nb", "2a", 0.4703, 0.7595, 0.6941], ["Nb", "2a", 0.482, 0.243, 0.7011], ["O", "2a", 0.1183, 0.9743, 0.9759], ["O", "2a", 0.1535, 0.6569, 0.7815], ["O", "2a", 0.1513, 0.2956, 0.7919], ["O", "2a", 0.248, 0.2903, 0.4734], ["O", "2a", 0.2661, 0.6808, 0.4715], ["O", "2a", 0.3224, 0.2919, 0.1246], ["O", "2a", 0.3306, 0.6679, 0.1184], ["O", "2a", 0.3201, 0.988, 0.6512], ["O", "2a", 0.3877, 0.9856, 0.3156]], "relaxed_in": "r²SCAN", "starting_structure": "a calculated one from the Alexandria database", "slab": {"atoms": 78, "thickness_A": 22.5, "surface_cell": {"a": 5.09, "b": 8.27, "gamma": 88.3}}}, "values": {"mean_surface_energy_J_per_m2": null, "ionisation_energy_eV": null, "electron_affinity_eV": null}, "ground_state": {"method": "r²SCAN", "program": "dft", "energy_above_hull_meV_per_atom": 58, "magnetic_order": "none"}, "notes_on_the_results": {"notes": ["As cut, the slab has an electric field inside, from a polar cut or from charge that passes between its sides, and it wasn't relaxed. Another termination of this face needn't have one. Such a field tilts a slab's levels, and makes its energy depend on its thickness. So its figures are unreliable, and none is given as a value."], "on_the_method": {"known_error": "None applies, since it gives no value."}}, "run_times": {"this_property": ["The learned potential PET-OMat, first guess at the structure, which DFT may not use (26 atoms): 17 s on 4 vCPUs (Intel Xeon).", "The learned potential PET-OMat, screening and relaxations of candidate slabs, 5 runs: from 5.6 min (at most 200 atoms, 1 face) to 13 min (at most 128 atoms, 13 faces) on 16 vCPUs, summing to 45 min.", "r²SCAN relaxation in a fixed cell (104 atoms, 6 k-points, cell with vacuum, 15 steps): 4.2 min on 16 vCPUs (AMD EPYC).", "r²SCAN single point (104 atoms, 6 k-points, cell with vacuum): 55 s on 16 vCPUs (AMD EPYC).", "r²SCAN single point, 4 runs (26 atoms): from 22 s (36 k-points) to 6.5 min (693 k-points) on 4 vCPUs, summing to 7.8 min.", "r²SCAN relaxation in a fixed cell, 4 runs (cell with vacuum): from 54 s (52 atoms, 12 k-points, 12 steps) to 2.8 min (156 atoms, 6 k-points, 12 steps) on 16 vCPUs (AMD EPYC), summing to 6.3 min.", "r²SCAN single point, 7 runs (cell with vacuum): from 16 s (104 atoms, 2 k-points) to 4.1 min (78 atoms, 77 k-points) on 16 vCPUs (AMD EPYC), summing to 8.0 min.", "r²SCAN single point, 2 runs: 23 s (26 atoms, 48 k-points) and 32 s (52 atoms, 6 k-points, cell with vacuum) on 4 vCPUs (AMD EPYC).", "r²SCAN single point with band energies, 2 runs (cell with vacuum): 74 s (78 atoms, 12 k-points, bands at 22 k-points) and 3.5 min (156 atoms, 6 k-points, bands at 14 k-points) on 16 vCPUs (AMD EPYC).", "r²SCAN single point with band energies, 2 runs (26 atoms, bands at 1 k-point): 11 s (16 k-points) and 14 s (24 k-points) on 4 vCPUs (AMD EPYC).", "HSE06 single point with band energies (26 atoms, 16 k-points, bands at 4 k-points): 37 s on 16 vCPUs (AMD EPYC).", "HSE06 single point, 2 runs (cell with vacuum): 61 s (52 atoms, 6 k-points) and 95 s (104 atoms, 2 k-points) on 16 vCPUs (AMD EPYC).", "Together these used 20 vCPU-hours.", "These runs were for 4 cuts of its faces together."]}}